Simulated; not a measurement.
{"formula": "Fe8Ni", "space_group": "I4/mmm", "property": "optical response and colour of a metal", "method": {"name": "r²SCAN", "program": "dft", "known_error": "In our tests on 21 metals, its reflectance near 633 nm missed the measured one by 4 percentage points in the median, but by 19 to 28 in copper, TiN and AuAl₂, and in an earlier test by 38 in VN."}, "notes": ["The spectrum is that of independent particles, without local fields or spin–orbit coupling. The free electrons' damping isn't calculated, but taken as 0.1 eV. The transitions between bands are smeared by 0.1 eV, and their lifetimes, which would smooth peaks and dips, are left out.", "A reflectance is a flat surface's at normal incidence, and the colour is that of its mirror reflection in daylight. They and ε are means over polarisations. The film is free-standing and has that mean ε, and the sunlight is AM1.5G. The sphere is far smaller than the wavelength, and a value for a range is a mean over photon energy.", "These are the figures of the magnetic order that is given, and can change much with that order. The plasma energy and colour can be far off if the moments are false.", "The lowest plasmon is taken as the first energy at which ε₁ rises through zero with an ε₂ under 2, or under 5 if that zero is sharp. The strongest peak of energy loss can lie far higher.", "The remaining notes are on the crystal's structure and ground state.", "r²SCAN can give a metal moments that are too large, or that the real one lacks, and can choose the wrong order."], "values": {"unscreened_plasma_energy_of_free_electrons_eV": 6.2, "least_unscreened_plasma_energy_over_polarisations_eV": 6.05, "polarisation_of_plasmon_and_onset": "none, as they are those of the mean ε", "lowest_plasmon_eV": 7.08, "interband_onset_eV": null, "reflectance_percent": {"450 nm": 51, "550 nm": 55, "633 nm": 57, "650 nm": 58}, "permittivity_at_633_nm": {"ε1": -3.8, "ε2": 20}, "interband_ε2": {"0.5 eV": 39, "0.75 eV": 27, "1 eV": 27, "1.25 eV": 24, "1.5 eV": 22, "2 eV": 19, "3 eV": 14, "5 eV": 6.0}, "plasmonic_quality_−ε1/ε2_at_633_nm": 0.2, "colour_CIELAB": {"L*": 79, "a*": 1, "b*": 3, "C*": 3}, "sunlight_absorbed_by_an_opaque_piece_percent": 37, "daylight_through_a_10_nm_film_percent": 24, "width_of_hyperbolic_range_eV": 0.0, "absorption_of_a_small_sphere_in_water_um2_per_um3": {"400 to 700 nm": 16, "700 to 1350 nm": 5.4}, "mean_interband_ε2_from_800_to_2500_nm": 27}, "structure": {"cell": {"a": 8.57, "c": 2.848}, "sites": [["Fe", "8h", 0.3334, 0.3334, 0], ["Fe", "8i", 0.3332, 0, 0], ["Ni", "2a", 0, 0, 0]], "relaxed_in": "r²SCAN", "starting_structure": "a calculated one from the Alexandria database"}, "ground_state": {"method": "r²SCAN", "program": "dft", "energy_above_hull_meV_per_atom": 0, "magnetic_order": "ferromagnetic"}, "notes_on_the_results": {"notes": ["The free electrons' plasma energy is 6.20 eV (6.1 across c and 6.5 along c). The mean ε₁ first rises through zero at 3.07 eV, but with an ε₂ of 14 that is too damped to count as a plasmon. The lowest zero that is sharp, or has little loss, is the plasmon at 7.08 eV. By axis, the lowest plasmons are: 7.07 eV (a zero at 3.09 eV is too damped) across c and none under 8 eV (a zero at 3.06 eV is too damped) along c.", "Up to 8 eV, the mean ε₂ of the transitions between bands has local peaks of 18 at 3.6 eV and 5.6 at 7.6 eV. It is already over 1 at 0.3 eV, the lowest energy that is looked at, so no onset is given. A clear window, in which it stays under 1 just above the plasmon, is looked for only where the plasmon lies under 5 eV.", "The absorption of a small sphere of it in water has no strong, clear peak between 0.5 and 5 eV, but rises to 86 μm² per μm³ by 5 eV. The sphere's plasmon needs ε₁ near −3.5 and a small ε₂.", "From 3.48 eV to 3.57 eV, ε₁ is negative for one polarisation and positive for another. But to count as hyperbolic it has to be larger in size than ε₂ in both, and no such range is 0.05 eV wide. Within that stretch it comes nearest at 3.53 eV, where ε is −1.1 + 18i across c and 0.95 + 17i along c."]}, "run_times": {"this_property": ["r²SCAN single point with independent-particle optics (9 atoms, 768 k-points, 80 empty bands, spin-polarised): 84 min on 4 vCPUs (AMD EPYC)."]}}